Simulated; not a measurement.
{"formula": "CsMnZrSe3", "space_group": "Cmcm", "property": "magnetic ground state among collinear orders", "method": {"name": "r²SCAN+rVV10", "program": "dft", "known_error": "On metals of V to Ni other than oxides and halides in our tests, it told rightly whether a magnet has a net moment or is an antiferromagnet in 82 of 96, made strong magnets' net moments 14% too large on average, and gave moments to 13 of 22 that have no magnetic order. Its competing phases and elements may have used any of our builds. Put on one zero, their energies agreed within 0.13 meV per atom in nine of ten, but about one magnetic run in fifty ended in another state."}, "notes": ["The moments are spins alone, and a site's is that within a sphere whose radius is about 0.4 of its atom's shortest bond.", "A label such as Se1 counts that element's sites, in the structure's order.", "Without a U, r²SCAN+rVV10 can turn an insulating sulfide or selenide with moments into a metal, as r²SCAN did GaV₄S₈ in our tests, though most such metals had no gap in HSE06 either.", "r²SCAN+rVV10 can give a metal moments that are too large, or that the real one lacks, and can choose the wrong order."], "caution": "Some of these results are doubtful; see the notes after them.", "values": {"magnetic_order": "ferrimagnetic", "kind_of_order_is_decided_in_this_method": false, "net_moment_μB_per_formula_unit": 4.0, "magnetisation_T": 0.28, "site_moments_μB": {"Mn": 3.91, "Zr": -0.31, "Se1": 0.05}, "spin_polarisation_at_fermi_level_percent": -100, "whole_band_gap_of_the_insulating_spin_eV": 0.96, "list_of_orders": [{"order": "spins opposed in none of the Mn–Mn pairs at 3.97 Å, none at 5.33 Å and all at 8.23 Å", "energy_meV_per_magnetic_atom": -0.1}, {"order": "parallel spins on Mn with Zr opposed", "energy_meV_per_magnetic_atom": 0}, {"order": "spins opposed in all of the Mn–Mn pairs at 3.97 Å, all at 5.33 Å and half at 8.23 Å", "energy_meV_per_magnetic_atom": 44}, {"order": "spins opposed in none of the Mn–Mn pairs at 3.97 Å, half at 5.33 Å and none at 8.23 Å", "energy_meV_per_magnetic_atom": 76}]}, "structure": {"cell": {"a": 3.969, "b": 15.981, "c": 10.381}, "sites": [["Cs", "4c", 0, 0.2577, 0.25], ["Mn", "4c", 0, 0.538, 0.25], ["Zr", "4a", 0, 0, 0], ["Se", "4c", 0, 0.9431, 0.25], ["Se", "8f", 0, 0.3834, 0.5467]], "relaxed_in": "r²SCAN+rVV10", "starting_structure": "a calculated one from the Open Quantum Materials Database"}, "ground_state": {"method": "r²SCAN+rVV10", "program": "dft", "energy_above_hull_meV_per_atom": 20}, "notes_on_the_results": {"notes": ["By their coarse meshes of k-points, the list's energies can be several meV off.", "The polarisation is averaged over about 0.1 eV, and is negative since it favours the minority spin.", "The magnetic order is undecided, since the lowest states are too close to rank with confidence. One of them has opposed spins and no net moment, and the values are for another. The pairs that Se bridges at over 140° are Zr–Se–Zr at 5.19 Å (141°), all parallel.", "This is the lowest state found from 11 collinear starts. The list's distances and energies, per Mn, are from rougher runs with fewer k-points, on the structure relaxed from parallel spins. With the full k-points, and relaxed only where that promised a gain, the best other state lies within 0.1 meV per Mn of it. The list leaves out further states, from +77 up.", "It is a half-metal, with its gap in the majority spin."]}}